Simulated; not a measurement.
{"formula": "Tl3Tb2BiSe6", "space_group": "C2/m", "property": "relaxed structure and formation energy", "method": {"name": "r²SCAN+rVV10", "program": "Our DFT code, and our DFT code for spin–orbit coupling"}, "notes": ["A learned potential took the relaxation's first steps, and DFT finished it. No distortion of lower symmetry was looked for, except any that an order of spins or orbitals brings, so the crystal may be unstable against one.", "The values with spin–orbit coupling rest on a further run, with no atom moved. All the others leave it out. In our tests on four compounds of Pb, formation energies lay 0.12 eV per atom below measured enthalpies on average without the coupling, and 0.03 below with it.", "The hull is built from a list of measured and predicted phases of these elements, in the same method. Most of those were relaxed by a learned potential and then loosely by DFT, which in a few left the potential's cell as it was.", "A label such as Tl1 counts that element's sites, in the structure's order.", "Our list of phases has no other structure of this formula, so none was compared.", "Tb is calculated as trivalent, with its 4f electrons held in the core, so their moment and levels are left out. Its PAW file is pslibrary's, regenerated with an added f projector that was set by agreement with VASP.", "Without spin–orbit coupling, the gap in r²SCAN+rVV10 of a compound of Pb, Bi or Po can be far wider than the real one, as it is in PbTe and Bi₂Te₃.", "With spin–orbit coupling a gap in r²SCAN+rVV10 is usually too narrow, so it needn't be nearer the real one than the gap without."], "values": {"formation_energy_eV_per_atom": -1.237, "energy_above_hull_meV_per_atom": 2, "band_gap_eV": 0.91, "gap_is_direct": false, "least_direct_gap_eV": 1.76, "density_g_per_cm3": 7.71, "volume_Å3_per_atom": 28.97, "magnetic_order_without_4f_moments": "none", "formation_energy_with_spin_orbit_eV_per_atom": -1.176, "band_gap_with_spin_orbit_eV": 0.49, "least_direct_gap_with_spin_orbit_eV": 1.2, "dimensions_of_bonding": 3, "is_polar": false, "nearest_neighbours_Å": {"Tb–Se": 2.88, "Bi–Se": 2.94, "Tl–Se": 3.24}, "neighbours": {"Tl1": "6 Se (2 at 3.24 and 4 at 3.30 Å) [TlSe₆ octahedron, angles 79 to 101°]", "Tl2": "6 Se (2 at 3.25, 2 at 3.29 and 2 at 3.30 Å) [TlSe₆ octahedron, angles 79 to 101°]", "Tb": "6 Se at 2.88 Å [TbSe₆ octahedron]", "Bi": "6 Se at 2.94 Å [BiSe₆ octahedron, angles 87 to 93°]", "Se1": "2 Tb at 2.88 Å, 1 Bi at 2.94 Å and 3 Tl (1 at 3.24 and 2 at 3.29 Å)", "Se2": "2 Tb at 2.88 Å, 1 Bi at 2.94 Å and 3 Tl (1 at 3.25 and 2 at 3.30 Å)"}, "lowest_mixture_of_other_formulas": [{"formula": "TlTbSe2", "space_group": "R-3m", "share_of_atoms": 0.667, "formation_energy_eV_per_atom": -1.605, "structure_is_from": "the Materials Project"}, {"formula": "TlBiSe2", "space_group": "R-3m", "share_of_atoms": 0.333, "formation_energy_eV_per_atom": -0.505, "structure_is_from": "the Materials Project"}], "energy_above_that_mixture_meV_per_atom": 2}, "structure": {"cell": {"a": 7.245, "b": 12.554, "c": 8.017, "beta": 107.52}, "sites": [["Tl", "2a", 0, 0, 0], ["Tl", "4g", 0, 0.334, 0], ["Tb", "4h", 0, 0.1668, 0.5], ["Bi", "2d", 0, 0.5, 0.5], ["Se", "4i", 0.2297, 0, 0.7098], ["Se", "8j", 0.2401, 0.3299, 0.71]], "relaxed_in": "r²SCAN+rVV10", "before_relaxation": {"source": "a calculated one from the Alexandria database", "space_group": "C2/m", "cell": {"a": 7.348, "b": 12.73, "c": 8.112, "beta": 107.58}, "sites": [["Tl", "2a", 0, 0, 0], ["Tl", "4g", 0, 0.3336, 0], ["Tb", "4h", 0, 0.1668, 0.5], ["Bi", "2d", 0, 0.5, 0.5], ["Se", "4i", 0.229, 0, 0.708], ["Se", "8j", 0.2395, 0.3298, 0.7078]]}}, "notes_on_the_results": {"notes": ["Through its 6 Se, each Tl shares edges with 6 Tl, 4 Tb and 2 Bi, and corners with 4 Tb and 2 Bi. Through its 6 Se, Tb shares edges with 6 Tl, 3 Tb and 3 Bi, and corners with 6 Tl. Through its 6 Se, Bi shares edges with 6 Tl and 6 Tb, and corners with 6 Tl.", "The formation energy is relative to hcp Tl, hcp Tb (with weak ferromagnetic 5d moments in r²SCAN+rVV10; another order or stacking of that metal may lie slightly lower), rhombohedral Bi and trigonal Se.", "Formation energies here have false steps from one lanthanide to the next. The energy above the hull mostly cancels these steps. These calculations overstate the lanthanides' contraction. In our r²SCAN tests against measured cells, insulators' volumes were typically 2% too large with Pr or Nd and 1 to 2% too small with Dy to Tm, against 0.5% too large with Y, La or Lu.", "No moments survive from a start with parallel spins.", "The band gap is indirect, from the zone-boundary point k = (0, 0, 0.5) to the zone-boundary point k = (0, 1, 0). The least direct gap lies at the zone-boundary point k = (0, 0, 0.5). Here k is in the reciprocal axes of the conventional cell.", "The earlier builds can't add it with PAW files that hold 4f electrons in the core. The two runs' gaps are 0.48 eV with the coupling and 0.90 eV without it, and the gap that is given adds that change to the ground state's own."], "on_the_method": {"known_error": "On compounds with a large volume per atom in our tests, it missed measured formation enthalpies by 0.06 eV per atom and volumes by 1.7% on average. Its competing phases and elements may have used any of our builds. Put on one zero, their energies agreed within 0.13 meV per atom in nine of ten, but about one magnetic run in fifty ended in another state."}}, "run_times": {"relaxation_and_ground_state": ["The learned potential PET-OMat, first guess at the structure, which DFT may not use (12 atoms): 6 s on 4 vCPUs (Intel Xeon).", "Our DFT code, r²SCAN+rVV10 single point (12 atoms, 30 k-points, spin-polarised): 32 s on 4 vCPUs (Intel Xeon).", "Our DFT code, r²SCAN+rVV10 relaxation, 2 runs (12 atoms): 19 s (30 k-points, 5 steps) and 26 s (5×5×5 k-mesh, 4 steps) on 16 vCPUs (Intel Xeon).", "Our DFT code, r²SCAN+rVV10 single point with band energies, 2 runs (12 atoms, 30 k-points): 11 s (bands at 31 k-points) and 17 s (bands at 77 k-points) on 16 vCPUs (Intel Xeon).", "Our DFT code, r²SCAN+rVV10 single point with band energies (12 atoms, 3×3×3 k-mesh, bands at 11 k-points): 30 s on 4 vCPUs (Intel Xeon).", "Our DFT code, r²SCAN+rVV10+SOC single point with band energies (12 atoms, 3×3×3 k-mesh, bands at 11 k-points, with a search for the band edges over many further k-points): 2.5 min on 4 vCPUs (Intel Xeon).", "Together these used 34 vCPU-minutes."]}}